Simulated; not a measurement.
{"material": "ZrO2 with Si on 6.25% of the cation sites, with the dopants filling adjacent cation planes in turn, normal to the polar phase's b axis, stress-free", "series": ["ZrO2 with 2 Si on cation sites, in a cell of 32 formula units, stress-free: the dopants' arrangement changes", "ZrO2 with 2 X on cation sites, in a cell of 32 formula units, with the dopants filling adjacent cation planes in turn, normal to the polar phase's b axis, stress-free: the element X changes", "ZrO2 with n Si on cation sites, in a cell of 32 formula units, with the dopants filling adjacent cation planes in turn, normal to the polar phase's b axis, stress-free: the number n changes"], "method": "Plane-wave PAW DFT in our DFT code, with static nuclei, in a neutral periodic cell of 32 formula units, Zr30Si2O64. Structures were searched with the learned potential PET-MAD, which also proposed the steps, and relaxed on r²SCAN+rVV10's forces at the k-point (¼, ¼, ¼). Values in r²SCAN, PBEsol and LDA are each relaxed again in that functional, on its own lattice, and HSE06's are single points on the r²SCAN+rVV10 structures. Energies, gaps and charges are taken on four k-points that include Γ, after a search for lower electronic states, which also tries spin in the main method, and in the others if the gap is narrow. A gap is between the last filled and the first empty level there, a defect's included. The smooth cutoff is centred at 570 eV, or 510 eV in HSE06. The cell's edges are free and its angles held. The polar phase's long axis is a, its polar and spacer layers alternate along b, and its polar axis is c. Space groups are those of the pure oxides. The starting state was tested for a plateau by relaxing its atoms further, towards 0.001 eV/Å, and then its cell if they moved, and any fall of over 0.5 meV per formula unit was kept. The reversed states and any minimum on a route weren't tested so. Coordinations are Hoppe's effective ones, with their weighted bond lengths. The dopants' and vacancies' sites aren't searched again in the reversed state, so it can differ in energy. Uniform reversal is a climbing elastic band on which the rows of anions along c are held in step, as is the ions' net shift along a and b. The atoms are otherwise free. A barrier is its top over the starting state. That top wasn't tested for a second unstable direction, so a lower way may lie beside it. The polarisation is half the charge that a reversal moves along c, by Berry phases. Those phases, and the images' and the reversed state's energies, are at (¼, ¼, ¼). The steepest slope is the field along c at which the band's own path would run downhill throughout. Nothing is relaxed in a field, so it only estimates the intrinsic coercive field. Real films switch by nuclei and moving walls, at lower fields. The free path holds no atoms, and its barrier depends on the cell's size. It was searched with PET-MAD, on which its way between the saddles rests. The other methods have only the saddle that is highest in the main one.", "known_errors": ["The checks against measurements give mean differences, for r²SCAN+rVV10 unless another method is named. Our marks were set beforehand. A value's is in brackets, and changes between compositions or stresses have to be within 50% of their size, with 80% going the right way.", "The polarisation by the tetragonal route, against spontaneous ones inferred from Y-doped HfO2 films: 12% off on 3 values (mark 20%). This met our marks.", "That polarisation, against √3 times the remanent one of (111) HfO2 films with Ce, Y or Zr: 2.1 times as large on 5 values (mark 20%); the changes are 46% off; 2 of 2 go the right way. This missed our marks. A remanent value counts only the part of a film that is polar and switches.", "The steepest slope of a uniform reversal's energy against its polarisation, on the route where it's least, against the coercive fields along c of (111) HfO2 films with Ce, Y or Zr: 7.7 times as large on 5 values (mark 50%). This missed our marks. Films switch by nuclei and moving walls.", "Barriers have no measured values. Other dopants weren't checked, nor the effects of vacancies or strain.", "VASP's r²SCAN+rVV10 differs by 4% on 22 barriers (of 74 meV per formula unit on average).", "In undoped crystals, on 24 barriers (of 106 meV per formula unit on average), the differences from the RPA are 5% for r²SCAN+rVV10, 7% for r²SCAN, 5% for PBEsol, 9% for LDA and 12% for HSE06.", "The free path is searched twice, the second time harder, and the lower sound one is kept. ", "Our DFT code warns that the Berry phases' mesh is coarse, but 2×2×4 k-points changed 15 polarisations by 0.3% at most.", "Another quasi-random arrangement of the dopants changed 48 uniform barriers by 11% on average, and 37 meV per formula unit at most."], "starting_state": {"r²SCAN+rVV10": {"a_b_c_A": [5.281, 5.038, 5.076], "volume_per_cation_site_A3": 33.76, "by_element": {"Si": {"coordination": 4.7, "bond_A": 1.743, "bader_charge_e": 3.29}, "Zr": {"coordination": 6.5, "bond_A": 2.134, "bader_charge_e": 2.69}, "O": {"coordination": 3.1, "bond_A": 2.085, "bader_charge_e": -1.36}}, "mean_anion_shifts_from_fluorite_A": {"tetragonal_along_a": 0.381, "polar_along_c": 0.218, "antipolar_along_c": 0.271}}, "gap_eV": {"r²SCAN+rVV10": 4.29, "HSE06": 5.42}}, "uniform_reversal": {"by the tetragonal structure": {"motion": "The threefold oxygens go back through their fluorite sites, and the same layers end polar.", "no_band_to_a_reversed_state": "In r²SCAN+rVV10 the reversed state relaxed to a structure nearer to the tetragonal phase. It ended 0.20 Å rms from the pure tetragonal phase, with 0 atoms over 0.7 Å from its sites, and 9% of the way to the monoclinic phase.", "barrier_to_the_tetragonal_phase_meV_per_formula_unit": {"r²SCAN+rVV10": 5.7, "HSE06": 5.3}, "r²SCAN+rVV10": {"tetragonal_minimum": "yes", "anions'_mean_travel_against_the_cations_A": 0.218, "effective_charge_of_an_anion_over_that_travel_e": -1.94, "images": {"charge_switched_uC_per_cm2": [0.0, 2.2, 6.7, 15.0, 23.0, 31.3, 40.1], "energy_meV_per_formula_unit": [0.0, 5.7, -1.4, -14.8, -45.9, -76.4, -89.0], "largest_force_left_eV_per_A": 0.03}}, "top": {"r²SCAN+rVV10": {"a_b_c_A": [5.285, 5.036, 5.073], "volume_per_cation_site_A3": 33.76, "by_element": {"Si": {"coordination": 4.5, "bond_A": 1.751, "bader_charge_e": 3.27}, "Zr": {"coordination": 6.4, "bond_A": 2.132, "bader_charge_e": 2.69}, "O": {"coordination": 3.1, "bond_A": 2.088, "bader_charge_e": -1.36}}, "mean_anion_shifts_from_fluorite_A": {"tetragonal_along_a": 0.384, "polar_along_c": 0.205, "antipolar_along_c": 0.239}}, "gap_eV": {"r²SCAN+rVV10": 4.4, "HSE06": 5.52}}}, "with the layers changing roles": {"motion": "The spacer layers turn polar as the polar ones turn into spacers. Halfway is the Pbcn structure, or the tetragonal one where the antipolar shift vanishes.", "no_band_to_a_reversed_state": "In r²SCAN+rVV10 the reversed state relaxed to a structure nearer to the tetragonal phase. It ended 0.20 Å rms from the pure tetragonal phase, with 0 atoms over 0.7 Å from its sites, and 9% of the way to the monoclinic phase."}, "across the cation planes": {"motion": "The threefold oxygens go on through a plane of cations, by the Pbcm structure. That moves charge the opposite way to the other two routes.", "barrier_meV_per_formula_unit": {"r²SCAN+rVV10": 184.3, "r²SCAN": 194.6, "PBEsol": 186.4, "LDA": 186.5, "HSE06": 215.7}, "polarisation_uC_per_cm2": {"r²SCAN+rVV10": 80.3, "r²SCAN": 81.9, "PBEsol": 79.6, "LDA": 79.3}, "steepest_slope_as_a_field_there_and_back_MV_per_cm": {"r²SCAN+rVV10": [21.9, 21.9], "r²SCAN": [21.9, 22.0], "PBEsol": [21.4, 21.5], "LDA": [20.5, 20.6]}, "reversed_state's_energy_meV_per_formula_unit": {"r²SCAN+rVV10": 0.0, "r²SCAN": 0.1, "PBEsol": 0.1, "LDA": 0.1}, "r²SCAN+rVV10": {"anions'_mean_travel_against_the_cations_A": 0.833, "effective_charge_of_an_anion_over_that_travel_e": -2.03, "images": {"charge_switched_uC_per_cm2": [0.0, 10.2, 23.5, 40.6, 58.5, 80.3, 102.3, 120.1, 137.2, 150.5, 160.6], "energy_meV_per_formula_unit": [0.0, 9.2, 43.6, 112.3, 160.0, 184.2, 159.9, 112.5, 43.7, 9.3, 0.0], "largest_force_left_eV_per_A": 0.04}}, "top": {"r²SCAN+rVV10": {"a_b_c_A": [5.28, 4.971, 5.043], "volume_per_cation_site_A3": 33.09, "by_element": {"Si": {"coordination": 3.9, "bond_A": 1.688, "bader_charge_e": 3.27}, "Zr": {"coordination": 6.0, "bond_A": 2.119, "bader_charge_e": 2.67}, "O": {"coordination": 2.8, "bond_A": 2.054, "bader_charge_e": -1.35}}, "mean_anion_shifts_from_fluorite_A": {"tetragonal_along_a": 0.355, "polar_along_c": 0.63, "antipolar_along_c": 0.63}}, "gap_eV": {"r²SCAN+rVV10": 4.01, "HSE06": 5.03}}}}, "lowest_free_path_found": {"search": "PET-MAD relaxed 2 paths, towards 1 reversed state. The one that was kept, by its r²SCAN+rVV10 top, began as the route across the cation planes, taken by single rows of oxygen. It has 9 high summits in PET-MAD, of which r²SCAN+rVV10 refined 1.", "barrier_meV_per_formula_unit": {"r²SCAN+rVV10": 48.8, "r²SCAN": 50.7, "PBEsol": 42.5, "LDA": 43.1, "HSE06": 53.8}, "PET-MAD": {"deepest_well_on_the_way_under_both_polar_states_meV_per_formula_unit": 48}, "r²SCAN+rVV10": {"barrier_eV_per_cell": 1.56, "barrier_over_the_lowest_uniform_one": 0.26, "rows_of_oxygen_at_the_top": {"under a fifth of the way": 0, "on their way": 4, "over four fifths of the way": 4}}, "top": {"r²SCAN+rVV10": {"a_b_c_A": [5.237, 5.016, 5.122], "volume_per_cation_site_A3": 33.64, "by_element": {"Si": {"coordination": 4.8, "bond_A": 1.742, "bader_charge_e": 3.29}, "Zr": {"coordination": 6.6, "bond_A": 2.139, "bader_charge_e": 2.68}, "O": {"coordination": 3.1, "bond_A": 2.088, "bader_charge_e": -1.36}}, "mean_anion_shifts_from_fluorite_A": {"tetragonal_along_a": 0.287, "polar_along_c": 0.796, "antipolar_along_c": 0.866}}, "gap_eV": {"r²SCAN+rVV10": 4.42, "HSE06": 5.52}}}, "changes": {"from": "ZrO2 with Si on 6.25% of the cation sites, stress-free", "the barrier to uniform reversal across the cation planes, in meV per formula unit": {"r²SCAN+rVV10": 16.0, "r²SCAN": 14.2, "PBEsol": 16.9, "LDA": 20.2, "HSE06": 16.8, "methods_agree_on_the_sign": "yes"}, "the barrier on the lowest free path found, in meV per formula unit": {"r²SCAN+rVV10": 44.4, "r²SCAN": 46.8, "PBEsol": 36.8, "LDA": 42.1, "HSE06": 49.3, "methods_agree_on_the_sign": "yes", "note": "The other case's record lists a doubt on this. The two paths lead to different reversed states, by different routes, which the methods can rank differently."}, "the polarisation that reverses across the cation planes, in μC/cm²": {"r²SCAN+rVV10": 0.4, "r²SCAN": 0.6, "PBEsol": 0.6, "LDA": 0.5, "methods_agree_on_the_sign": "yes"}}, "r²SCAN+rVV10_structure_at_the_top_across_the_cation_planes": {"cell_A": [[10.559, 0.0, 0.0], [0.0, 9.943, 0.0], [0.0, 0.0, 10.087]], "fractional_positions": {"Si": "0.0621 0.0017 0.9729; 0.9840 0.9905 0.4727", "Zr": "0.9837 0.2350 0.2223; 0.9837 0.2350 0.7233; 0.0141 0.5068 0.9725; 0.0165 0.5127 0.4725; 0.9865 0.7401 0.2242; 0.9865 0.7401 0.7209; 0.2271 0.0136 0.2318; 0.2270 0.0137 0.7133; 0.2698 0.2436 0.9727; 0.2607 0.2370 0.4727; 0.2325 0.5111 0.2223; 0.2324 0.5111 0.7230; 0.2650 0.7283 0.9727; 0.2652 0.7486 0.4726; 0.5089 0.0126 0.9725; 0.5194 0.0168 0.4725; 0.4844 0.2389 0.2218; 0.4843 0.2389 0.7234; 0.5216 0.5138 0.9726; 0.5112 0.5114 0.4727; 0.4834 0.7418 0.2261; 0.4834 0.7418 0.7191; 0.7356 0.0104 0.2234; 0.7355 0.0105 0.7219; 0.7621 0.2289 0.9726; 0.7712 0.2515 0.4727; 0.7357 0.5130 0.2212; 0.7357 0.5129 0.7239; 0.7701 0.7528 0.9726; 0.7607 0.7348 0.4726", "O": "0.1076 0.1246 0.0870; 0.1382 0.1771 0.3297; 0.1382 0.1772 0.6156; 0.1076 0.1243 0.8583; 0.0534 0.4274 0.2110; 0.1960 0.4289 0.4724; 0.0534 0.4274 0.7345; 0.1956 0.4305 0.9726; 0.1258 0.6545 0.0986; 0.1236 0.6525 0.3501; 0.1236 0.6523 0.5952; 0.1258 0.6547 0.8467; 0.0616 0.9170 0.2249; 0.1443 0.9592 0.4726; 0.0616 0.9170 0.7201; 0.1977 0.9206 0.9731; 0.3678 0.1012 0.0985; 0.3775 0.1038 0.3489; 0.3775 0.1037 0.5964; 0.3677 0.1011 0.8467; 0.3083 0.3304 0.2019; 0.4420 0.3282 0.4728; 0.3082 0.3305 0.7433; 0.4454 0.3276 0.9725; 0.3753 0.6050 0.0998; 0.3726 0.6024 0.3498; 0.3725 0.6025 0.5954; 0.3753 0.6051 0.8454; 0.3054 0.8309 0.2570; 0.4448 0.8310 0.4726; 0.3054 0.8309 0.6882; 0.4369 0.8286 0.9728; 0.6168 0.1526 0.0982; 0.6318 0.1537 0.3486; 0.6318 0.1536 0.5967; 0.6168 0.1528 0.8470; 0.5570 0.4284 0.2191; 0.6925 0.4329 0.4728; 0.5569 0.4285 0.7258; 0.6976 0.4255 0.9726; 0.6267 0.6579 0.0953; 0.6234 0.6529 0.3459; 0.6234 0.6531 0.5994; 0.6267 0.6579 0.8499; 0.5538 0.9286 0.2208; 0.6954 0.9242 0.4724; 0.5538 0.9285 0.7247; 0.6910 0.9341 0.9725; 0.8592 0.1156 0.1085; 0.9003 0.0796 0.3550; 0.9002 0.0797 0.5903; 0.8591 0.1155 0.8369; 0.8084 0.3299 0.2535; 0.9515 0.3256 0.4726; 0.8084 0.3298 0.6919; 0.9388 0.3269 0.9725; 0.8773 0.6094 0.0944; 0.8739 0.6043 0.3483; 0.8739 0.6042 0.5969; 0.8773 0.6095 0.8508; 0.8057 0.8265 0.2117; 0.9357 0.8350 0.4728; 0.8057 0.8265 0.7335; 0.9549 0.8831 0.9726"}}, "run_times": ["tighter r²SCAN+rVV10 relaxations of the phases in our DFT code, 4 runs (96 atoms): 59 to 324 s each on 8 vCPUs (AMD EPYC, Intel Xeon).", "one route's r²SCAN+rVV10 relaxations and elastic bands in our DFT code, with starts and steps from PET-MAD, 3 runs (96 atoms): 510 to 1,209 s each on 8 vCPUs (AMD EPYC, Intel Xeon).", "a search for paths with PET-MAD, and its r²SCAN+rVV10 saddles in our DFT code, 2 runs (96 atoms): 644 to 670 s each on 16 vCPUs (Intel Xeon).", "r²SCAN+rVV10 single points in our DFT code, with a search for lower electronic states and Bader charges (96 atoms): 1,929 s on 8 vCPUs (Intel Xeon).", "the phases, bands and saddle relaxed again in r²SCAN, in our DFT code, with steps from PET-MAD (96 atoms): 632 s on 8 vCPUs (Intel Xeon).", "tighter r²SCAN relaxations of the phases in our DFT code (96 atoms): 222 s on 8 vCPUs (Intel Xeon).", "r²SCAN single points in our DFT code, with a search for lower electronic states (96 atoms): 485 s on 8 vCPUs (Intel Xeon).", "the phases, bands and saddle relaxed again in PBEsol, in our DFT code, with steps from PET-MAD (96 atoms): 1,002 s on 8 vCPUs (Intel Xeon).", "tighter PBEsol relaxations of the phases in our DFT code (96 atoms): 271 s on 8 vCPUs (Intel Xeon).", "PBEsol single points in our DFT code, with a search for lower electronic states (96 atoms): 161 s on 8 vCPUs (Intel Xeon).", "the phases, bands and saddle relaxed again in LDA, in our DFT code, with steps from PET-MAD (96 atoms): 1,052 s on 8 vCPUs (Intel Xeon).", "tighter LDA relaxations of the phases in our DFT code (96 atoms): 133 s on 8 vCPUs (Intel Xeon).", "LDA single points in our DFT code, with a search for lower electronic states (96 atoms): 79 s on 8 vCPUs (AMD EPYC).", "HSE06 single points in our DFT code, with a search for lower electronic states (96 atoms): 1,809 s on 16 vCPUs (Intel Xeon).", "r²SCAN+rVV10 single points in our DFT code, with a search for lower electronic states and Berry phases (96 atoms): 1,561 s on 8 vCPUs (Intel Xeon).", "r²SCAN single points in our DFT code, with a search for lower electronic states and Berry phases (96 atoms): 587 s on 8 vCPUs (Intel Xeon).", "PBEsol single points in our DFT code, with a search for lower electronic states and Berry phases (96 atoms): 220 s on 8 vCPUs (Intel Xeon).", "LDA single points in our DFT code, with a search for lower electronic states and Berry phases (96 atoms): 256 s on 8 vCPUs (Intel Xeon)."]}